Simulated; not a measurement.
{"material": "amorphous SiO₂/largely crystalline HfO₂ with an oxide layer of 50% Ag and 50% Lu, at 10.9×10¹⁴ cations/cm²", "family": "thinner and thicker dipole layers between amorphous silica and largely crystalline hafnia", "design": {"dopant": "Lu", "codopant": "Ag", "share": 50, "cations": 12}, "added_cations_1e14_per_cm2": {"Ag": 5.44, "Lu": 5.44}, "method": "Learned potentials made this structure. NEP89 quenched the two films, and PET-MAD relaxed them, and then, with every mass set to 25 u, melted the middle of the stack at 5000 K, held it at 3200 K for 4.5 ps, cooled it to 1400 K in 9 ps and then to 100 K, and relaxed it. r²SCAN at 500 eV (PAW, Γ point, dipole correction) then relaxed it for up to 12 steps, towards 0.12 eV/Å. Atoms tagged 0 stayed where the potentials put them, and those tagged 2 moved as one body. The undoped stacks' and crystalline oxides' values were calculated beforehand in the DFT code, with the same PAW files. A threshold shift is the vacuum step of a blank, which is the same stack with a layer of HfO₂, less this stack's. The blank's layer has as many cations as this one. What HSE06 adds to the blank is taken from a blank with eight. No cell was tested for whether bonds still join the silica to the hafnia.", "check_against_measurements": "At this dose the method failed its check. With La, Al and Y, mean shifts from the blank were 0.37 V off, where predicting no shift gives 0.29, though the three came out in the measured order. From the stack with no layer, which wasn't the check's zero, they were 0.20 V off. The measured values were interpolated or scaled from other doses, and the other elements and quantities are unchecked at this one. No measured shift was compared for Ag. No measured shift was compared for Lu.", "limits": "There is no silicon channel, gate metal or fixed charge, and the layer was put at the interface by hand. The potentials have no explicit long-range electrostatics. PET-MAD's energies favour large dipoles more than r²SCAN's do, so it probably exaggerates differences between layers. The slab's free faces can set its gap. The melt's height is fixed by an assumed volume for each oxide, which the added thickness mostly repeats.", "note": "This is one small glass. Its step scatters from glass to glass by 0.6 to 1.2 V, depending on the layer, so only the mean of many is a prediction. A state's shares are as the DFT code divides it among the atoms, and another division would give other shares.", "zero_of_the_shifts": "The blank only adds HfO₂ to HfO₂, which should shift nothing, yet its vacuum step lies 0.41 ± 0.05 V from that of the stack with no layer, for an unknown cause. So the zero of these shifts is unsure by about that much, and those from the blank were mostly more negative than the measured ones.", "threshold_shift_of_all_cells_V": {"mean": -1.001, "standard_error": 0.092, "cells": 122, "mean_from_the_stack_with_no_layer": -0.573}, "r2SCAN": {"vacuum_step_hafnia_less_silica_eV": 0.252, "slab_gap_eV": 2.115, "highest_filled_state_shares": {"O": 0.44, "Si": 0.01, "Hf": 0.02, "Ag": 0.52, "Lu": 0.01}, "lowest_empty_state_shares": {"O": 0.38, "Si": 0.04, "Hf": 0.01, "Ag": 0.56, "Lu": 0.01}, "threshold_shift_V": -1.598, "largest_force_left_eV_per_angstrom": 0.903, "dopants": {"Ag": {"effective_coordination_number": 2.98, "oxygen_bond_angstrom": 2.286, "share_of_its_oxygens_on_Si": 0.8, "share_of_its_oxygens_on_Hf": 0.2}, "Lu": {"effective_coordination_number": 5.41, "oxygen_bond_angstrom": 2.21, "share_of_its_oxygens_on_Si": 0.37, "share_of_its_oxygens_on_Hf": 0.67}}, "Si_O_Si_bridges": 42, "oxygens_on_one_Si": 12, "O_O_bonds": 0}, "HSE06_on_that_structure": {"vacuum_step_hafnia_less_silica_eV": 0.222, "slab_gap_eV": 3.185}, "structure_from_the_learned_potentials": {"cell_angstrom": [10.5, 10.5, 30.0], "elements": "O Si Si Si O O O Si O O O O O O O Si O O Si Si O O Si O O Si O O Si O Si O Si O Si O O O Si O O O O O Si Si O O O Si O O O O Si O O Si O O O O O Si O Si O Si Si Si O O O O Hf O O O Hf Hf O Hf O Hf Hf O O Hf O O O O Hf O O O O Hf Hf O O O Hf O O Hf O O O O Hf O Hf Hf O O Hf Hf Hf O O O O O O O O O Hf O O Hf Hf Hf Hf O O O O Hf O O O O Ag O O Lu O Lu O O Ag Lu Lu O O O O Ag Ag Lu O O Ag O Ag Lu", "tags": "000101011001010100111011011100010111100000010000100101010111101011000101121212111112222212121112122222221121222112121211212212111121221211222111111111111111111111111111", "positions_angstrom": [[7.743, 0.365, 5.634], [9.655, 6.299, 8.253], [7.18, 1.645, 6.509], [9.692, 7.598, 11.015], [1.966, 5.513, 5.836], [2.771, 3.934, 9.792], [10.245, 7.582, 7.468], [1.858, 9.1, 10.313], [1.461, 0.029, 10.935], [6.762, 8.245, 5.44], [7.498, 1.3, 8.087], [9.498, 0.526, 10.085], [8.402, 5.485, 7.602], [5.794, 8.635, 14.375], [0.429, 5.288, 8.174], [2.571, 7.637, 16.262], [3.124, 0.401, 6.861], [3.268, 7.054, 7.598], [2.686, 7.227, 12.309], [3.11, 4.384, 11.309], [7.152, 4.803, 10.821], [9.973, 4.476, 5.883], [5.82, 5.62, 11.085], [6.145, 6.801, 12.238], [5.882, 6.712, 7.427], [10.487, 7.494, 13.848], [8.813, 8.889, 11.427], [7.038, 10.158, 10.218], [1.796, 0.036, 7.73], [5.55, 1.588, 6.31], [4.544, 6.226, 8.185], [0.638, 8.073, 10.466], [3.195, 3.532, 8.277], [9.171, 6.712, 9.76], [1.129, 2.644, 12.63], [2.638, 3.259, 12.355], [1.204, 1.309, 13.48], [1.057, 1.199, 8.625], [6.973, 10.341, 8.636], [4.412, 6.795, 5.3], [4.245, 4.676, 7.803], [9.366, 8.758, 5.448], [4.045, 2.17, 8.386], [0.406, 3.829, 13.455], [7.913, 9.271, 6.029], [8.308, 4.665, 6.205], [7.144, 5.593, 5.401], [2.264, 9.379, 8.776], [2.374, 5.815, 11.587], [2.872, 6.86, 6.021], [5.365, 10.351, 8.278], [5.006, 6.371, 9.784], [7.734, 9.245, 7.678], [3.062, 8.388, 11.159], [6.051, 6.814, 5.815], [0.494, 2.428, 11.103], [7.751, 3.126, 6.179], [8.417, 10.411, 11.128], [5.828, 3.847, 17.286], [3.922, 7.16, 13.284], [10.451, 6.313, 14.96], [1.903, 3.441, 7.265], [9.71, 6.848, 12.467], [0.908, 4.65, 6.742], [4.683, 4.585, 11.625], [5.471, 7.162, 13.756], [0.64, 10.018, 6.759], [0.274, 8.526, 6.268], [4.538, 0.976, 7.428], [0.514, 1.118, 10.17], [1.712, 7.989, 5.63], [2.801, 6.218, 15.541], [6.115, 9.111, 19.029], [2.116, 5.767, 22.878], [9.762, 2.137, 20.508], [10.09, 2.272, 22.672], [10.078, 8.927, 14.447], [2.117, 9.268, 22.881], [4.307, 2.047, 20.612], [4.567, 5.769, 20.539], [3.531, 0.251, 20.398], [9.681, 5.633, 20.585], [1.278, 7.455, 17.229], [3.583, 9.266, 24.279], [6.247, 0.524, 23.177], [7.363, 2.275, 22.879], [4.835, 5.773, 22.695], [6.247, 7.521, 23.177], [0.365, 4.311, 16.832], [4.878, 0.52, 24.651], [3.132, 5.611, 18.824], [7.693, 4.024, 24.696], [10.138, 9.368, 20.561], [5.8, 5.921, 18.857], [0.708, 4.081, 21.04], [7.36, 9.273, 22.882], [6.007, 0.51, 21.047], [3.583, 2.266, 24.279], [8.84, 2.272, 24.26], [10.132, 7.522, 24.626], [7.692, 0.524, 24.694], [10.088, 5.771, 22.672], [3.582, 5.767, 24.277], [4.835, 9.272, 22.696], [0.762, 7.432, 21.063], [9.754, 2.631, 17.149], [2.435, 7.516, 24.695], [0.606, 0.606, 21.12], [2.435, 4.017, 24.695], [4.878, 7.518, 24.652], [1.003, 0.517, 23.16], [3.369, 3.761, 16.208], [1.835, 7.427, 19.306], [1.003, 4.017, 23.157], [3.518, 7.659, 20.408], [2.434, 0.516, 24.7], [6.959, 3.998, 19.121], [8.84, 5.771, 24.259], [1.919, 4.003, 19.363], [5.992, 4.246, 20.918], [10.133, 4.018, 24.628], [8.804, 0.321, 20.037], [10.13, 0.521, 24.627], [4.878, 4.02, 24.653], [8.804, 7.618, 20.321], [4.836, 2.274, 22.696], [3.386, 3.979, 20.815], [0.894, 9.139, 19.116], [4.823, 9.265, 20.625], [6.006, 7.407, 21.048], [2.118, 2.265, 22.881], [7.252, 7.405, 19.053], [1.002, 7.518, 23.157], [8.839, 9.271, 24.259], [4.355, 2.252, 17.17], [7.362, 5.772, 22.88], [0.526, 5.781, 19.08], [5.66, 2.263, 19.185], [7.693, 7.521, 24.694], [6.247, 4.022, 23.178], [10.088, 9.271, 22.672], [0.385, 2.62, 18.954], [8.537, 3.185, 15.687], [8.25, 2.428, 18.553], [8.432, 1.941, 14.05], [2.565, 8.936, 15.33], [3.309, 0.891, 16.018], [1.265, 0.115, 15.15], [1.443, 7.73, 13.152], [9.894, 6.341, 17.132], [3.946, 7.877, 17.152], [5.692, 6.035, 14.899], [7.952, 8.721, 15.26], [4.524, 5.524, 16.848], [1.575, 4.546, 15.171], [7.971, 0.892, 12.281], [8.205, 7.735, 17.346], [3.15, 2.475, 18.774], [10.428, 1.013, 16.419], [8.833, 4.65, 12.821], [5.344, 8.761, 10.871], [6.948, 0.614, 18.892], [8.395, 5.505, 18.776], [8.631, 3.874, 20.699], [7.344, 2.808, 11.438], [5.76, 0.661, 17.03], [7.159, 4.575, 15.167], [4.619, 9.689, 15.998]]}, "structure_after_r2SCAN": {"cell_angstrom": [10.5, 10.5, 30.0], "elements": "O Si Si Si O O O Si O O O O O O O Si O O Si Si O O Si O O Si O O Si O Si O Si O Si O O O Si O O O O O Si Si O O O Si O O O O Si O O Si O O O O O Si O Si O Si Si Si O O O O Hf O O O Hf Hf O Hf O Hf Hf O O Hf O O O O Hf O O O O Hf Hf O O O Hf O O Hf O O O O Hf O Hf Hf O O Hf Hf Hf O O O O O O O O O Hf O O Hf Hf Hf Hf O O O O Hf O O O O Ag O O Lu O Lu O O Ag Lu Lu O O O O Ag Ag Lu O O Ag O Ag Lu", "tags": "000101011001010100111011011100010111100000010000100101010111101011000101121212111112222212121112122222221121222112121211212212111121221211222111111111111111111111111111", "positions_angstrom": [[7.743, 0.365, 5.634], [9.655, 6.299, 8.253], [7.18, 1.645, 6.509], [9.627, 7.602, 10.944], [1.966, 5.513, 5.836], [2.742, 3.896, 9.78], [10.245, 7.582, 7.468], [1.791, 9.012, 10.264], [1.342, -0.09, 10.9], [6.762, 8.245, 5.44], [7.498, 1.3, 8.087], [9.427, 0.532, 10.013], [8.402, 5.485, 7.602], [5.761, 8.447, 14.343], [0.429, 5.288, 8.174], [2.396, 7.312, 16.047], [3.124, 0.401, 6.861], [3.268, 7.054, 7.598], [2.638, 7.146, 12.223], [3.089, 4.303, 11.304], [7.093, 4.692, 10.652], [9.973, 4.476, 5.883], [5.812, 5.532, 11.021], [6.174, 6.697, 12.167], [5.882, 6.712, 7.427], [10.451, 7.367, 13.717], [8.829, 8.923, 11.409], [7.015, 10.15, 10.223], [1.796, 0.036, 7.73], [5.55, 1.588, 6.31], [4.544, 6.226, 8.185], [0.574, 7.978, 10.322], [3.195, 3.532, 8.277], [9.055, 6.729, 9.704], [1.17, 2.422, 12.566], [2.632, 3.159, 12.334], [1.334, 1.042, 13.324], [1.057, 1.199, 8.625], [6.973, 10.341, 8.636], [4.412, 6.795, 5.3], [4.245, 4.676, 7.803], [9.366, 8.758, 5.448], [4.045, 2.17, 8.386], [0.328, 3.466, 13.456], [7.913, 9.271, 6.029], [8.308, 4.665, 6.205], [7.144, 5.593, 5.401], [2.264, 9.379, 8.776], [2.306, 5.7, 11.59], [2.872, 6.86, 6.021], [5.365, 10.351, 8.278], [4.985, 6.359, 9.775], [7.734, 9.245, 7.678], [3.007, 8.275, 11.046], [6.051, 6.814, 5.815], [0.51, 2.343, 11.057], [7.751, 3.126, 6.179], [8.395, 10.447, 11.134], [5.782, 3.564, 16.983], [3.914, 7.137, 13.128], [10.426, 6.093, 14.7], [1.903, 3.441, 7.265], [9.636, 6.787, 12.344], [0.908, 4.65, 6.742], [4.657, 4.532, 11.589], [5.435, 7.02, 13.65], [0.64, 10.018, 6.759], [0.274, 8.526, 6.268], [4.538, 0.976, 7.428], [0.46, 1.041, 10.132], [1.712, 7.989, 5.63], [2.769, 5.969, 15.224], [5.863, 8.762, 18.63], [1.893, 5.401, 22.559], [9.571, 1.741, 20.242], [9.866, 1.906, 22.353], [10.024, 8.765, 14.366], [1.894, 8.901, 22.562], [4.118, 1.76, 20.286], [4.32, 5.391, 20.24], [3.35, -0.049, 20.043], [9.483, 5.27, 20.29], [1.071, 7.001, 16.914], [3.359, 8.9, 23.96], [6.024, 0.157, 22.858], [7.139, 1.908, 22.56], [4.611, 5.406, 22.376], [6.024, 7.155, 22.858], [0.719, 3.761, 16.839], [4.654, 0.154, 24.332], [2.94, 5.259, 18.505], [7.469, 3.657, 24.376], [9.959, 8.987, 20.241], [5.612, 5.562, 18.601], [0.48, 3.722, 20.686], [7.136, 8.907, 22.563], [5.828, 0.124, 20.716], [3.359, 1.9, 23.96], [8.616, 1.905, 23.94], [9.908, 7.156, 24.307], [7.468, 0.158, 24.375], [9.864, 5.404, 22.353], [3.358, 5.4, 23.958], [4.611, 8.906, 22.377], [0.563, 7.075, 20.74], [9.704, 2.419, 17.0], [2.211, 7.15, 24.376], [0.406, 0.216, 20.811], [2.211, 3.65, 24.376], [4.654, 7.152, 24.333], [0.779, 0.15, 22.841], [3.424, 3.473, 15.812], [1.636, 7.053, 18.986], [0.779, 3.65, 22.838], [3.309, 7.293, 20.113], [2.211, 0.15, 24.381], [6.798, 3.652, 18.858], [8.616, 5.404, 23.94], [1.677, 3.652, 18.973], [5.769, 3.85, 20.623], [9.909, 3.652, 24.309], [8.625, -0.057, 19.721], [9.906, 0.155, 24.308], [4.654, 3.654, 24.334], [8.591, 7.272, 20.065], [4.612, 1.907, 22.377], [3.19, 3.65, 20.512], [0.683, 8.759, 18.76], [4.59, 8.927, 20.301], [5.823, 7.092, 20.722], [1.894, 1.899, 22.562], [7.04, 7.068, 18.818], [0.778, 7.151, 22.838], [8.615, 8.905, 23.94], [4.286, 1.971, 16.885], [7.138, 5.406, 22.561], [0.272, 5.441, 18.746], [5.5, 1.93, 18.862], [7.469, 7.155, 24.375], [6.024, 3.656, 22.859], [9.864, 8.905, 22.353], [0.257, 2.106, 18.709], [8.848, 3.825, 15.859], [8.11, 2.087, 18.217], [8.784, 2.106, 14.187], [2.419, 8.665, 15.197], [3.143, 0.568, 15.902], [1.147, -0.126, 15.015], [1.372, 7.704, 12.986], [9.588, 5.872, 16.811], [3.706, 7.534, 17.028], [5.558, 5.82, 14.714], [7.904, 8.623, 15.182], [4.436, 5.257, 16.619], [1.604, 4.253, 15.04], [8.057, 0.936, 12.321], [8.046, 7.339, 17.092], [3.026, 2.214, 18.425], [10.05, 0.94, 15.873], [8.902, 4.654, 12.92], [5.307, 8.693, 10.855], [6.779, 0.256, 18.619], [8.182, 5.171, 18.541], [8.424, 3.487, 20.395], [7.451, 2.829, 11.495], [5.683, 0.404, 16.707], [7.114, 4.498, 15.083], [4.474, 9.357, 15.948]]}, "run_times": ["melt and quench of 2 cells with the learned potential PET-MAD, 64 runs (168 atoms): 2,308 to 5,326 s each on 4 vCPUs (AMD EPYC, Intel Xeon).", "r²SCAN relaxation, 125 runs (168 atoms): 147 to 1,434 s each on 16 vCPUs (AMD EPYC, Intel Xeon).", "HSE06 single point, 4 runs (168 atoms): 546 to 1,213 s each on 16 vCPUs (AMD EPYC, Intel Xeon)."]}